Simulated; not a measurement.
{"formula": "Ba2V3O9", "space_group": "P2_1", "property": "barrier to an ion's migration", "of": {"ion": "Ba", "charge": 2, "mechanism": "vacancy", "path": "the easiest"}, "method": {"name": "HSE06 in a supercell, on paths from nudged elastic bands in the learned potential PET-OMat", "program": "The DFT code, with UPET 0.3.1 and ASE 3.30 for the paths", "known_error": "In our tests on 21 barriers of charged defects in insulators, nearly all of them vacancies, HSE06 missed the measured one by 0.16 eV on average and was too low in 17, where r²SCAN missed by 0.13 eV; none of those tests was on a magnet."}, "notes": ["The barrier is the least energy, above the lowest form of one isolated vacancy, at which the hops that were found join into an endless path. The energy to make the vacancy, its binding to other defects, and zero-point motion are left out.", "The potential's own figures come from structures that the learned potential PET-OMat relaxed and DFT didn't. The potential was trained on PBE, and has no notion of charge.", "HSE06 samples the supercell's whole zone with one special k-point.", "Within one search, any second potential only recalculates the energies, with no atom moved, and its figures aren't given here.", "An element's sites are numbered in the order in which the structure lists them.", "The search follows a limited number of forms and hops, and can miss a lower path.", "Fixed settings of the search for hops, unless a run says otherwise: BFGS relaxes the defect's forms to 0.015 eV/Å or for 150 steps, whichever comes first. Each hop is first relaxed halfway along, in up to 5 of the roomiest ways past the atoms in between. Only hops that may bear on a barrier, and a few more, get a band, by one of those ways. Another way gets one only if its middle lies below that band's top, so a lower way can be missed. A band starts with 5 to 9 images between its ends, and has springs of 1 eV/Å² and the improved tangent. FIRE moves it to 0.3 eV/Å or for 25 steps, and then, with its top image climbing and looser limits for the others, to 0.04 eV/Å or for 80 steps. A band that passes a resting place is split there. A top image that hasn't settled is then moved on its own, by BFGS. A hop is given up if its ends relax to other places, if over 0.12 eV/Å is left on its top image, or if an atom jumps over 2.2 Å between images. In a larger cell BFGS relaxes each form and saddle to 0.01 eV/Å or for 110 steps, with a saddle kept from moving along its unstable mode, or along its band if none is found. It counts as lost there if its fastest atom's distance to one of its 4 nearest neighbours changes by over 0.3 Å. Any band still running 120 minutes into the search is stopped, and so is any relaxation at 180 minutes.", "Fixed settings of the denser bands in PET-OMat: up to 12 hops that still have no saddle, and may decide the easiest path or the barrier that was asked for, get such bands from two starts, and keep the lower. Those have 7 to 35 images between their ends, whatever number the run has set, and springs of 5 eV/Å². FIRE moves them whole for up to 250 steps, and only then do their top images climb, by BFGS. They are given up 220 minutes into the search, and in this potential the search's other two limits on time are 180 minutes longer than usual.", "Fixed settings of DFT's correction of a hop: it takes up to 10 quasi-Newton steps, which start from the potential's force constants and move no atom over 0.2 Å. They end once the next is predicted to change the energy by under 0.02 eV, or 0.06 after the last that is allowed, and that change is added. A saddle whose first forces reach 0.15 eV/Å (rms) is also tested by a step off it, if any step is left. HSE06 takes its own such steps after the semilocal functional's, from that one's geometry and force constants wherever it has settled the cell.", "The remaining notes are on the crystal's structure and ground state.", "r²SCAN+U can choose the wrong magnetic order, or give one to a crystal that really has none.", "A U can give moments to a compound with one d electron that really has none, as it does the metal SrVO₃, and VO₂, whose ions really pair."], "caution": "Some of these results are doubtful; see the notes after them.", "structure": {"cell": {"a": 8.344, "b": 5.884, "c": 9.366, "beta": 114.53}, "sites": [["Ba", "2a", 0.2045, 0, 0.0903], ["Ba", "2a", 0.2039, 0.5315, 0.7326], ["V", "2a", 0.0834, 0.5012, 0.3088], ["V", "2a", 0.4862, 0.5062, 0.183], ["V", "2a", 0.4771, 0.2289, 0.4909], ["O", "2a", 0.0095, 0.7384, 0.2003], ["O", "2a", 0.018, 0.2817, 0.1809], ["O", "2a", 0.0165, 0.9643, 0.5718], ["O", "2a", 0.2771, 0.5128, 0.0491], ["O", "2a", 0.3224, 0.5056, 0.425], ["O", "2a", 0.3397, 0.0113, 0.4253], ["O", "2a", 0.3788, 0.9902, 0.9074], ["O", "2a", 0.4818, 0.7605, 0.7019], ["O", "2a", 0.4738, 0.2537, 0.7018]], "relaxed_in": "r²SCAN+U (U = 1 eV on V)", "starting_structure": "a measured one from the Crystallography Open Database"}, "values": {"barrier_eV": 1.18, "path_crosses_the_crystal": "along b", "hops_calculated_in_DFT": [{"between": "Ba1 and Ba1", "length_Å": 4.29, "saddle_above_the_lowest_form_eV": 1.18}], "energy_above_the_lowest_form_eV": {"Ba1": 0.0, "Ba2": 0.28}, "neighbours_of_the_moving_ion": {"at_the_limiting_saddle": "4 O at 2.49 to 2.65 Å, 2 more O at 3.18 to 3.26 Å and 4 V at 3.39 to 3.93 Å", "nearest_other_atom_there": "O at 3.40 Å", "nearest_O_there_had_they_not_moved": "1.60 to 2.66 Å", "nearest_O_when_it_is_on_its_lattice_site": "9 at 2.64 to 2.99 Å"}, "by_the_learned_potential_alone": {"barrier_without_size_correction_eV": null, "energies_along_the_limiting_hop_without_size_correction_eV": [0.08, 0.22, 0.45, 1.0, 1.39, 1.0, 0.43, 0.16, 0.01], "limiting_hop_bows_by_Å": 0.2}}, "ground_state": {"method": "r²SCAN+U", "program": "dft", "energy_above_hull_meV_per_atom": 0, "magnetic_order": "antiferromagnetic"}, "notes_on_the_results": {"notes": ["The supercell has 56 atoms and repeats every 9.6 Å, with the crystal's lattice held. The vacancy is made by removing Ba²⁺, against a uniform background charge, so no polaron goes with it. The lattice is r²SCAN+U's, and HSE06's own could give another barrier. The potential has no notion of charge, so its own energies may be those of another charge.", "As the potential relaxes it in this supercell, without DFT, the vacancy is lowest at Ba1. It is 0.24 eV higher at Ba2.", "The barrier isn't corrected for the strain between the defect and its periodic copies, which is often worth 0.1 eV. The potential's correction, from a cell of 224 atoms (15.2 Å), wasn't applied, since its energies shift there against each other by up to 0.44 eV, which is more than strain would explain, so the cell's size may matter more than usual. With the larger cell's energies, the potential's own barrier would go from 1.39 to 0.96 eV. No elastic band was run there, and its forms and saddles were only relaxed again, so one of them may have turned into another. By a sum over point charges, the charge's interaction with its copies makes the barrier too high by about 1.3 eV divided by the static permittivity, which wasn't calculated.", "For comparison, r²SCAN+U by the DFT code puts the limiting saddle 1.28 eV above the same form of the vacancy, in the same supercell, where HSE06 has 1.18.", "The supercell's net moment is 0.0 μB with the vacancy at rest, and 0.0 at the saddle. Each was started from one pattern of spins, and other states of the spins or orbitals, which weren't searched, could shift the barrier.", "On the vacancy as r²SCAN+U had relaxed it, HSE06 found forces of 0.54 eV/Å (rms), and took 1 step, which moved atoms by up to 0.07 Å. On the saddle as r²SCAN+U had relaxed it, HSE06 found forces of 0.53 eV/Å (rms), and took 1 step, which moved atoms by up to 0.09 Å.", "Of 9 candidate hops, the potential has a finished band for 8. The search dropped 1 of the 9 beforehand, for lying over about 5 eV halfway or for sliding to another resting place. With no correction for the cell's size, it has the limiting hop's top at 1.39 eV. The lowest hops that this calculation left to the potential are one from Ba1 to Ba2, of 4.34 Å in the bc plane, with its top at 2.09 eV; one from Ba1 to Ba2, of 4.58 Å in the bc plane, at 2.38 eV; one from Ba2 to Ba2, of 5.19 Å, at 2.42 eV.", "HSE06's barrier was sought only for the easiest path. In the semilocal functional, the easiest path takes 1.28 eV, and joining hops into one network in all three directions takes 2.84 eV, by a calculation that rests partly on structures which only the potential relaxed.", "The potential's own barrier has no value, since the top of a hop that may decide the barrier changes from 1.39 to 0.96 eV between supercells of 56 and 224 atoms. Taken as they stand, its energies give 1.39 eV in this supercell. PET-OMat learned the oxides and fluorides of V with a Hubbard U. PET-OMat takes no spins as input, and learned mostly from parallel ones.", "The remaining notes are on the crystal's structure and ground state.", "In rougher runs, whose k-points may differ, another magnetic order lies only 2.5 meV per magnetic atom above the one that is given, and has a gap in r²SCAN+U that is about 0.4 eV narrower."]}, "run_times": {"this_property": ["HSE06 single point, 9 runs (spin-polarised): from 24 s (28 atoms, 4 k-points) to 82 s (55 atoms, 1 k-point, charged cell) on 16 vCPUs (AMD EPYC), summing to 8.6 min.", "r²SCAN+U single point, 14 runs (spin-polarised): from 19 s (28 atoms, 4 k-points) to 49 s (55 atoms, 1 k-point, charged cell) on 4 vCPUs (AMD EPYC), summing to 8.7 min.", "The learned potential PET-OMat, relaxations and nudged elastic bands for a vacancy's hops, then single points of the smaller cell in MACE-MPA-0 (55 atoms, at least 8 paths, minima and saddles relaxed again with 223 atoms): 12 min on 16 vCPUs (AMD EPYC).", "The learned potential PET-OMat, finite-difference Hessian to precondition DFT's steps, 3 runs (55 atoms): 30 to 34 s each on 4 vCPUs (AMD EPYC), summing to 96 s.", "Together these used 6.1 vCPU-hours."]}}